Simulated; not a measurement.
{"formula": "Ta9VO25", "space_group": "I-4", "property": "point defect", "of": {"defect": "V vacancy"}, "method": {"name": "HSE06 supercell at one k-point, with the atoms held where r²SCAN left them after a search in PBEsol, and corrected for its size", "program": "VASP 6.6.1, with our DFT code for the band gap and the permittivities, and pydefect 0.10.1 for the correction", "known_error": "This sort of defect wasn't checked systematically, but donors' levels deeper than 0.1 eV were 0.3 eV from measured ones on average, and anion vacancies' 0.5 eV."}, "notes": ["Charges from +3 to −5 were calculated, in a supercell of 105 atoms whose images lie 11.5 Å apart. There, at one mean-value k-point, away from Γ, VASP relaxed 63 defect structures with PBEsol, and then, with r²SCAN, the best at each charge that the defect held. A relaxation stops, often at its first step in the second functional, once it is predicted to gain under 4 meV more in the first or 8 meV in the second, and that gain is counted. One that runs out of steps may have up to 50 meV left. The size correction (after Kumagai and Oba) uses a static permittivity of 35 to 55 by axis.", "Each charge's spin was chosen at a k-point that splits degenerate levels, and in PBEsol unless another came close there, so a higher one may be the true one. Only the nearest neighbours are listed, so longer bonds may be left out.", "In such a compound of Ta and V, HSE06's gap may be too wide as well as too narrow, and the levels' depths err with it.", "The remaining notes are on the crystal's structure and ground state.", "In our tests on thirteen oxides of pentavalent V, the gap in r²SCAN was from 13% narrower than the measured one to 30% wider, and more often wider."], "caution": "Some of these results are doubtful; see the notes after them.", "values": {"host_band_gap_eV": 4.05, "stable_charges": [3, 2, 1, -1, -5], "further_charges_may_be_stable": true, "transition_levels": [{"charges": "+3/+2", "above_valence_band_eV": 0.91, "below_conduction_band_eV": 3.13}, {"charges": "+2/+1", "above_valence_band_eV": 1.99, "below_conduction_band_eV": 2.05}, {"charges": "+1/-1", "above_valence_band_eV": 2.19, "below_conduction_band_eV": 1.86}, {"charges": "-1/-5", "above_valence_band_eV": 2.51, "below_conduction_band_eV": 1.54}]}, "structure": {"cell": {"a": 15.734, "c": 3.828}, "sites": [["Ta", "2a", 0, 0, 0], ["Ta", "8g", 0.1033, 0.2201, 0.9984], ["Ta", "8g", 0.1184, 0.6764, 0.997], ["V", "2c", 0, 0.5, 0.25], ["O", "2b", 0, 0, 0.5], ["O", "8g", 0.0114, 0.7211, 0.9954], ["O", "8g", 0.052, 0.1157, 0], ["O", "8g", 0.0563, 0.4275, 0.4885], ["O", "8g", 0.1128, 0.2524, 0.4975], ["O", "8g", 0.1475, 0.6585, 0.5024], ["O", "8g", 0.1767, 0.7833, 0.0066]], "relaxed_in": "r²SCAN", "starting_structure": "a calculated one from the Materials Project"}, "ground_state": {"method": "r²SCAN", "program": "our DFT code", "energy_above_hull_meV_per_atom": 0, "magnetic_order": "none"}, "notes_on_the_results": {"notes": ["VASP then ran HSE06 on nine of the defect's structures and on the perfect cell, with the atoms held. Those are the states that were stable in r²SCAN or might become so, and the hybrid hasn't tested any other charge. The valence-band top is the perfect cell's highest level, moved by r²SCAN's step from its k-point to the true top, and the gap of 4.0 eV is HSE06's by our DFT code. These values leave out spin–orbit coupling, which hardly changes the ground state's gap.", "As the Fermi level rises through the gap, the defect's charge goes from +3 to +2, then +1, then −1, then −5. (+3/+2) lies 0.91 eV above the valence-band top and 3.13 eV below the conduction-band bottom. (+2/+1) lies 1.99 eV above the valence-band top and 2.05 eV below the conduction-band bottom. (+1/−1) lies 2.19 eV above the valence-band top and 1.86 eV below the conduction-band bottom. It takes more than one electron at once, but there the charge 0 lies 0.03 eV higher, so near that a negative U isn't shown. (−1/−5) lies 2.51 eV above the valence-band top and 1.54 eV below the conduction-band bottom. It takes more than one electron at once (negative U), and there the charge −2 lies 0.35 eV higher, −3 lies 0.36 eV higher and −4 lies 0.75 eV higher.", "Counting from the valence-band top, the study from r²SCAN's energies, in the same gap, has (+3/+2) at 1.36 eV; (+2/−1) at 2.10 eV; (−1/−5) at 2.41 eV.", "At a charge of −5, its 4 nearest O (at first 1.71 Å away) move about 0.15 Å outwards. At a charge of −1, with two unpaired electrons and 92% of the atoms' spin on two O, one O atom nearby moves 1.5 Å, into the empty site, and then has 1 O at 1.23 Å. At a charge of +1, one O atom nearby moves 1.6 Å, into the empty site, and then has 2 O at 1.40 to 1.45 Å, while one other O atom moves 1.4 Å, and 4 atoms have between them formed 3 O–O bonds of 1.40 to 1.46 Å. At a charge of +2, with one unpaired electron and 81% of the atoms' spin on two O, one O atom nearby moves 1.8 Å, into the empty site, and then has 1 O at 1.29 Å, while one other O atom moves 1.5 Å, and 4 atoms have between them formed 2 O–O bonds of 1.29 Å. At a charge of +3, one O atom nearby moves 1.7 Å, into the empty site, and then has 1 O at 1.24 Å, while one other O atom moves 1.7 Å, and 4 atoms have between them formed 2 O–O bonds of 1.23 Å.", "At a charge of +3, HSE06 leaves a force of 1.5 eV/Å, net of any in the perfect cell, on an atom, so that state might gain up to some tenths of an eV by relaxing.", "At a charge of −3 or above, the vacancy's holes can bond the anions around it in many ways. So further starting structures brought those anions together, or moved one towards the empty site. The most promising new structures, if any, were also relaxed in r²SCAN, and count where it finds them clearly lower. A still lower one isn't ruled out. At a charge of −5 the correction for the cell's size is 1.3 eV. It takes the charge as a point, and hasn't been tested here at so high a charge, so what rests on that state is less sure than usual.", "The study in r²SCAN has these doubts, which the hybrid hasn't tested. With the Fermi level at the conduction-band bottom, Ta on V's site and a distant vacancy of Ta together cost 0.5 eV less, so there this vacancy may turn into such a pair."]}, "run_times": {"this_property": ["Our DFT code, r²SCAN single point (35 atoms, 24 k-points): 26 s on 4 vCPUs (AMD EPYC).", "Our DFT code, HSE06 single point with band energies (35 atoms, 24 k-points, bands at 3 k-points): 5.2 min on 16 vCPUs (AMD EPYC).", "Our DFT code, r²SCAN single point with band energies (35 atoms, 40 k-points, bands at 4 k-points): 15 s on 16 vCPUs (AMD EPYC).", "Our DFT code, r²SCAN DFPT Γ-point phonons, permittivity and Born charges with their ground state (35 atoms, 24 k-points, further k-points of its own for the field's response): 2.6 min on 16 vCPUs (AMD EPYC).", "Our DFT code, r²SCAN DFPT Γ-point phonons with their ground state (35 atoms, 80 k-points): 4.8 min on 16 vCPUs (AMD EPYC).", "pydefect, finite-size charge corrections, 75 runs: 2 to 4 s each on 4 vCPUs, summing to 3.4 min.", "Its runs, timed or not, include those on the perfect crystal, and the semilocal search for the defect's structures."]}}